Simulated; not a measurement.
{"formula": "CsTlAg2Br6", "space_group": "R3", "property": "spin–orbit splittings at the band edges", "method": {"name": "r²SCAN with spin–orbit coupling", "program": "dft", "known_error": "In our tests on 11 semiconductors with no atom heavier than tellurium, r²SCAN's split-off energies were typically 5% under the measured ones (in Carrier and Wei, arXiv:cond-mat/0403409), while its gaps are usually too narrow, and its spin splittings have had only one test against measurement (Sakano et al., arXiv:1205.3005)."}, "notes": ["The bands, and so the gap, were made self-consistent with spin–orbit coupling, with no atom moved.", "Coordinates of k are in the reciprocal axes of the conventional cell.", "The remaining notes are on the crystal's structure and ground state.", "r²SCAN+rVV10 puts Cu's and Ag's filled d levels too high, so such a compound's gap is typically 1 to 2 eV too narrow, and can close."], "caution": "Some of these results are doubtful; see the notes after them.", "values": {"r²SCAN_gap_without_the_coupling_eV": 0.38, "r²SCAN_gap_with_the_coupling_eV": 0.36, "valence_top_at": "near k = (0, 0, 0.5)", "conduction_bottom_at": "Γ", "valence_spin_splitting_meV": 61, "conduction_spin_splitting_meV": 0, "conduction_spin_splitting_coefficient_α_eV_Å": 0.12}, "structure": {"cell": {"a": 7.308, "c": 20.288}, "sites": [["Cs", "3a", 0, 0, 0], ["Tl", "3a", 0, 0, 0.452], ["Ag", "3a", 0, 0, 0.2656], ["Ag", "3a", 0, 0, 0.7934], ["Br", "9b", 0.003, 0.3478, 0.8569], ["Br", "9b", 0.0009, 0.5365, 0.0294]], "relaxed_in": "r²SCAN+rVV10", "starting_structure": "a calculated one from the Alexandria database"}, "ground_state": {"method": "r²SCAN+rVV10", "program": "dft", "energy_above_hull_meV_per_atom": 60, "magnetic_order": "none"}, "notes_on_the_results": {"notes": ["r²SCAN's gap with the coupling, 0.36 eV, is well under HSE06's with spin–orbit coupling, 1.04, which can make the spin splittings many times too large.", "Without the coupling, neither edge is a threefold level that lies clear of the other bands, so no split-off energy is given.", "Spins at the valence edge: the band's two branches lie 61 meV apart. The edge lies 0.155 Å⁻¹ from Γ, where time reversal makes them meet, and 83 meV higher than the band there. That is more than the splitting, so the edge has been moved by something else, and no linear coefficient describes it. Close to Γ the band's branches part by 2αk, with α of 0.83 eV Å along [0 0 1] and next to nothing across it, which doesn't count as the edge's.", "Spins at the conduction edge: the band's two branches lie within 1 meV of each other. Near Γ they part by 2αk, with a linear coefficient α of 0.12 eV Å across [0 0 1] and next to nothing along it. The spins mix Rashba's pattern with a radial one. Their component along any one axis makes up at most 50% of their squared length, with each direction of k weighted by its splitting squared. Rashba's pattern makes up 19% of the spins' squared length, with the same weights."]}, "run_times": {"this_property": ["r²SCAN single point, 2 runs (10 atoms): 11 s (50 k-points) and 19 s (5×5×5 k-mesh) on 4 vCPUs (Intel Xeon).", "r²SCAN single point with band energies (10 atoms, 98 k-points, bands at 89 k-points): 17 s on 16 vCPUs (Intel Xeon).", "r²SCAN single point with band energies, 2 runs (10 atoms, 98 k-points): 22 s (bands at 36 k-points) and 28 s (bands at 26 k-points) on 4 vCPUs (Intel Xeon).", "r²SCAN+SOC single point with band energies (10 atoms, 4×4×4 k-mesh, with a search for the band edges over many further k-points): 39 s on 16 vCPUs (Intel Xeon).", "Together these used 20 vCPU-minutes."]}}